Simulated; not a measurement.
{"formula": "Ra2AcTaO6", "space_group": "C2/m", "property": "refractive index and optical absorption", "method": {"name": "r²SCAN by independent particles, moved to HSE06's gap, without excitons, local fields, phonons or spin–orbit coupling", "program": "dft", "known_error": "In our tests on 54 crystals with direct gaps over 1.2 eV, it missed the refractive index measured below the gap by 3% on average, while Abbe numbers were about a quarter too high, and absorption near the edge was often only half the measured."}, "notes": ["The onsets share the error of HSE06's gap. In our tests on 35 oxides of early transition metals to which it gave over 4 eV, HSE06's gap was always wider than the measured one, mostly an edge of absorption, by 1.0 eV on average.", "Coordinates of k are in the reciprocal axes of the conventional cell.", "The remaining notes are on the crystal's structure and ground state.", "Nearly all the compounds of Ra from which the hull is built are copies of like elements' compounds, so a missing competing phase is likelier than usual.", "In a wide-gap oxide of Ti, V, Nb, Ta, Mo or W, the gap in r²SCAN is typically 0 to 15% below the measured edge of absorption, by our tests."], "caution": "Some of these results are doubtful; see the notes after them.", "values": {"refractive_index_at_long_wavelengths": 2.01, "electronic_permittivity": 4.04, "refractive_index_at_589_nm": 2.05, "refractive_index_at_589_nm_by_polarisation": {"along b": 2.04, "at 20° from a": 2.04, "at 15° from c": 2.05}, "birefringence_at_long_wavelengths": 0.011, "birefringence_at_589_nm": 0.012, "abbe_number": 38, "onset_of_direct_absorption_at_1_per_μm_eV": 5.5, "onset_above_band_gap_eV": 0.49, "onset_of_direct_absorption_at_10_per_μm_eV": 6.08, "direct_absorption_at_589_nm_per_μm": 0, "efficiency_of_an_ideal_solar_cell_0.5_μm_thick_by_direct_absorption_percent": 0.0}, "structure": {"cell": {"a": 10.793, "b": 6.235, "c": 6.311, "beta": 125.17}, "sites": [["Ra", "4i", 0.2478, 0, 0.7429], ["Ac", "2a", 0, 0, 0], ["Ta", "2d", 0, 0.5, 0.5], ["O", "4i", 0.2773, 0, 0.2163], ["O", "8j", 0.0334, 0.273, 0.3122]], "relaxed_in": "r²SCAN", "starting_structure": "a guess, made by putting other elements into another crystal's structure, with its cell estimated from like compounds, by learned potentials and a fit to DFT's volumes"}, "ground_state": {"method": "r²SCAN", "program": "dft", "energy_above_hull_meV_per_atom": 0, "magnetic_order": "none"}, "notes_on_the_results": {"notes": ["Every transition is moved up by 0.99 eV, which makes the least direct gap 5.12 eV, as in HSE06. The band gap in HSE06 is 5.00 eV, and without phonons nothing is absorbed between the two.", "The transition across r²SCAN's least direct gap, at the zone-boundary point k = (1, 0, 0), is weak: its Kane energy 2|p|²/m is 0.02 eV, as a mean over polarisations. The first transition at that point whose mean Kane energy is 1 eV or more lies 0.92 eV higher.", "Direct absorption that is under 1 per μm, but can still matter in a thick piece, begins at the least direct gap of 5.12 eV.", "Some polarisation reaches 1 per μm at 5.45 eV, and at 5.54 eV all of them do, a spread of 0.09 eV. The first polarisation lies along b and the last at 26° from c, 90° apart.", "Up to 12 eV, the mean ε₂, smoothed by 0.1 eV, has peaks of 7.1 at 6.8 eV, 5.4 at 8.1 eV and 4.7 at 11.2 eV.", "Spin–orbit coupling, which is left out, narrows the least direct gap by 0.17 eV, and may move the onsets by as much."]}, "run_times": {"this_property": ["HSE06 single point with band energies (10 atoms, 3×3×3 k-mesh, bands at 8 k-points): 12 s on 16 vCPUs (AMD EPYC).", "r²SCAN single point with independent-particle optics, 2 runs (10 atoms, 105 k-points): 13 s (1 k-point for the optics, 47 empty bands) and 3.0 min (63 empty bands, k·p interpolation between the k-points) on 4 vCPUs (AMD EPYC).", "Together these used 16 vCPU-minutes."]}}